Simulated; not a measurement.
{"formula": "C9H4FeN2O4", "space_group": "P2_1/c", "property": "magnetic ordering temperature, exchange couplings and magnons", "method": {"name": "r²SCAN+rVV10 fit to collinear orders' energies, with a classical Monte Carlo", "program": "The DFT code and UppASD 6.0.2", "known_error": "On insulators in our tests, it came within a quarter of the measured ordering temperature for 8 of 17, and was mostly too high."}, "notes": ["The couplings are from the energies of collinear orders, with the relaxed crystal held. 12 runs were made, in cells of up to 160 atoms. The k-meshes have 8 to 12 points.", "The Curie–Weiss temperature is much rougher than an ordering temperature, and can have the wrong sign where couplings compete.", "A coupling's neighbours are the number of such pairs that an atom of its first site has, on average.", "With the same couplings, quantum spins S would have mean-field and Curie–Weiss temperatures (S + 1)/S times as large as these classical ones.", "For Cr, Mn, Fe and Ni, r²SCAN's couplings are about 1.2 to 2.2 times too strong (judging by Alaei et al., arXiv:2504.15764). Classical spins order too low, which partly hides that in the temperature.", "The remaining notes are on the crystal's structure and ground state.", "Without a U, the gap in r²SCAN+rVV10 of a compound with moments on an open d shell can be several times too narrow.", "r²SCAN+rVV10 can choose the wrong magnetic order, or give one to a crystal that really has none."], "caution": "Some of these results are doubtful; see the notes after them.", "structure": {"cell": {"a": 9.969, "b": 5.958, "c": 15.382, "beta": 121.98}, "sites": [["Fe", "4e", 0.0743, 0.2196, 0.3287], ["C", "4e", 0.1359, 0.5979, 0.4716], ["C", "4e", 0.1861, 0.0605, 0.7029], ["C", "4e", 0.2514, 0.6292, 0.8068], ["C", "4e", 0.3486, 0.0054, 0.79], ["C", "4e", 0.354, 0.0898, 0.0413], ["C", "4e", 0.378, 0.6984, 0.3444], ["C", "4e", 0.3839, 0.61, 0.5979], ["C", "4e", 0.4684, 0.1605, 0.8169], ["C", "4e", 0.4732, 0.2472, 0.0711], ["O", "4e", 0.0729, 0.0651, 0.7228], ["O", "4e", 0.1414, 0.6308, 0.713], ["O", "4e", 0.1618, 0.1034, 0.6175], ["O", "4e", 0.261, 0.0138, 0.3706], ["N", "4e", 0.1965, 0.0915, 0.9618], ["N", "4e", 0.2429, 0.7237, 0.5507], ["H", "4e", 0.0145, 0.6501, 0.4228], ["H", "4e", 0.2194, 0.6257, 0.0726], ["H", "4e", 0.4458, 0.1848, 0.2741], ["H", "4e", 0.45, 0.0951, 0.5309]], "relaxed_in": "r²SCAN+rVV10", "starting_structure": "a measured one from the Crystallography Open Database"}, "values": {"neel_temperature_K": null, "mean_field_temperature_K": 17, "curie_weiss_temperature_K": -15, "model_keeps_the_order": true, "magnon_bandwidth_meV": 2.4, "fastest_magnon_speed_km_per_s": 1.1, "mean_spins_with_what_they_induce_μB": {"Fe": 4.0}, "chief_couplings": [{"pair": "Fe–Fe", "distance_Å": 3.62, "neighbours": 2, "spins": "opposed", "J_meV": -2.11}, {"pair": "Fe–Fe", "distance_Å": 5.96, "neighbours": 2, "spins": "parallel", "J_meV": 0.14}]}, "ground_state": {"method": "r²SCAN+rVV10", "program": "dft", "energy_above_hull_meV_per_atom": 190, "magnetic_order": "antiferromagnetic"}, "notes_on_the_results": {"notes": ["They are fitted to E = −Σ J e·e over pairs of unit vectors, so a positive J favours parallel spins. There are 5 couplings, out to 7.7 Å, which take in those of longer bonds. Of the couplings, 3 are too small to tell from none, and taken as none. The fit misses the energies by 0.06 meV per spin, where those energies span 4.3 meV per spin. So large a misfit could hide weak couplings that matter, so the results are rough.", "All of one atom's couplings add up to: Fe +4.50 meV. In such a sum each counts as positive where it favours this order. In the model, parallel spins lie 4.2 meV per spin above this order, with the structure held.", "In the model this order is stable against every small turn, so no spiral, canting or other order lies lower.", "In a classical Monte Carlo (UppASD) it orders at 0.54 K, against 17 K in mean field. Its couplings of over a twentieth of the strongest join the spins only into chains. The Monte Carlo's figure then rests on what little holds the order together, and on the shape of the sample that was simulated, so it isn't given as a value. Whether and where the real crystal orders would also depend on quantum fluctuations and on the anisotropy, which is left out.", "The magnons are from linear spin-wave theory without anisotropy. The long waves' speed in the slowest direction couldn't be settled."]}, "run_times": {"this_property": ["r²SCAN+rVV10 single point, 12 runs (spin-polarised): from 24 s (80 atoms, 12 k-points) to 1.7 min (160 atoms, 8 k-points) on 16 vCPUs (Intel Xeon), summing to 13 min.", "UppASD, classical Heisenberg Monte Carlo temperature scan with the model's ground state and spin waves (4 spins and 8 couplings per cell, supercells of some thousands of spins): 30 s on 16 vCPUs (AMD EPYC).", "Together these used 3.6 vCPU-hours."]}}